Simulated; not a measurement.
{"formula": "Mn3PtS8", "space_group": "R-3m", "property": "electric field gradients and quadrupole couplings", "method": {"name": "r²SCAN+rVV10", "program": "dft", "known_error": "In our tests on 74 crystals, none a known magnet or with a U, 83 quadrupole couplings lay typically 10% from the measured ones, but small ones can be far off, and in four salts with nearly degenerate d orbitals Fe's Mössbauer splittings were mostly 1.6 to 3 times too large."}, "notes": ["The gradients are for atoms at rest. Vzz is the tensor's principal value of largest size. A coupling is the size of eQVzz/h, for the isotope's tabulated quadrupole moment Q (Stone, IAEA, INDC(NDS)-0833, 2021). A site's number counts its element's sites in the structure's order.", "Spin–orbit coupling is left out, which can move the gradients at and beside Pt. In our tests it moved some heavy elements' by next to nothing, and Bi's in Bi₂Se₃ by over half.", "The remaining notes are on the crystal's structure and ground state.", "A non-collinear magnetic order, of which none was calculated, may be lower.", "Without a U, the gap in r²SCAN+rVV10 of a compound with moments on an open d shell can be several times too narrow.", "r²SCAN+rVV10 can choose the wrong magnetic order, or give one to a crystal that really has none."], "caution": "Some of these results are doubtful; see the notes after them.", "values": {"sites": {"Mn": {"Vzz_1e21_V_per_m2": -0.74, "asymmetry": 0.84, "isotope": "55Mn", "quadrupole_coupling_size_MHz": 5.94, "highest_NQR_line_MHz": 1.61}, "Pt": {"Vzz_1e21_V_per_m2": null}, "S1": {"Vzz_1e21_V_per_m2": -2.76, "asymmetry": 0.03, "isotope": "33S", "quadrupole_coupling_size_MHz": 4.62, "highest_NQR_line_MHz": 2.31}, "S2": {"Vzz_1e21_V_per_m2": 6.9, "asymmetry": 0.5, "isotope": "33S", "quadrupole_coupling_size_MHz": 11.6, "highest_NQR_line_MHz": 6.02}}}, "structure": {"cell": {"a": 6.764, "c": 17.201}, "sites": [["Mn", "9d", 0.5, 0, 0.5], ["Pt", "3b", 0, 0, 0.5], ["S", "6c", 0, 0, 0.2426], ["S", "18h", 0.1641, 0.8359, 0.0902]], "relaxed_in": "r²SCAN+rVV10", "starting_structure": "a calculated one from the Alexandria database"}, "ground_state": {"method": "r²SCAN+rVV10", "program": "dft", "energy_above_hull_meV_per_atom": 23, "magnetic_order": "antiferromagnetic"}, "notes_on_the_results": {"notes": ["In 10²¹ V/m², Vzz comes out as +0.32 (asymmetry 0.65) at Pt. That isn't given as a value, since it's what is left of large parts that cancel, on which our codes have disagreed.", "By Löwdin's projections, Mn's d orbitals hold 5.39 electrons, and dxy + dx²−y² − (dxz + dyz)/2 − dz² is −0.05, with z along the axis of Vzz. These counts move charge from anions to cations, so they compare only between sites with like neighbours, and to about 0.03 electron. A positive imbalance makes Vzz more positive, but uneven p orbitals, which aren't counted, often outweigh it.", "The gradients are those of the magnetic state, whose order, uneven filling of the orbitals or slight distortion can give a site a gradient or an asymmetry that the structure's symmetry forbids. Where it makes a site's atoms differ, the largest is given. Vzz runs from −0.74 to −0.67 at Mn and from +6.30 to +6.90 at S2. An NQR line leaves out the hyperfine field of that order, which would split it.", "Where the asymmetry is near 1, Vzz's sign and axis say little.", "The remaining notes are on the crystal's structure and ground state.", "The crystal's relaxation began in space group C2/m with 12 atoms in the primitive cell, and ended within 0.03 Å of the higher symmetry of space group R-3m.", "In its magnetic order, a distortion strains the crystal by up to 0.2% and shifts atoms by up to 0.01 Å, which is averaged out in the structure that is given."]}, "run_times": {"this_property": ["r²SCAN+rVV10 single point with electric field gradients (24 atoms, 108 k-points, spin-polarised): 2.5 min on 16 vCPUs (AMD EPYC).", "r²SCAN+rVV10 single point (24 atoms, 108 k-points, spin-polarised): 2.4 min on 16 vCPUs (AMD EPYC).", "Together these used 79 vCPU-minutes."]}}